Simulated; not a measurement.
{"formula": "La2Pd4Zn3", "space_group": "Cmce", "property": "Bader charges", "method": {"name": "r²SCAN, with Bader's analysis of the density", "program": "our DFT code", "known_error": "In our tests on over 100 crystals, our DFT code's and VASP's mean charges of an element differed by 0.01 e in the median, and by about 0.3 e at most, in perchlorates, where our DFT code's match a calculation with all the electrons."}, "notes": ["Sites are numbered by element in the order of the structure's list, and are given only where an element's atoms differ by 0.05 e or more.", "A Bader charge is not an oxidation state: in a salt it's usually smaller, and in an alloy it also counts how the atoms share the space.", "Our own script averages the atoms' charges, and gives any maximum of the density on a bond between two like atoms of a non-metal or metalloid to those atoms.", "Electrons between the atoms, as in an electride, count as an atom's unless the density has a maximum there."], "values": {"mean_charges_e": {"La": 1.48, "Pd": -0.82, "Zn": 0.1}, "charges_of_unlike_sites_e": {"Pd1": -0.76, "Pd2": -0.87}, "mean_basin_volumes_Å3": {"La": 21.2, "Pd": 20.9, "Zn": 14.7}}, "structure": {"cell": {"a": 5.629, "b": 15.951, "c": 7.577}, "sites": [["La", "8f", 0, 0.1145, 0.4242], ["Pd", "8e", 0.25, 0.4356, 0.25], ["Pd", "8f", 0, 0.177, 0.0199], ["Zn", "4a", 0, 0, 0], ["Zn", "8e", 0.25, 0.2719, 0.25]], "relaxed_in": "r²SCAN", "starting_structure": "a calculated one from the Alexandria database"}, "ground_state": {"method": "r²SCAN", "program": "our DFT code", "energy_above_hull_meV_per_atom": 6, "magnetic_order": "none"}, "run_times": {"this_property": ["Our DFT code, r²SCAN single point with Bader charges (18 atoms, 320 k-points): 63 s on 16 vCPUs (Intel Xeon)."]}}